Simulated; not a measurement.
{"formula": "CaBi2O4", "space_group": "R-3m", "property": "effective masses", "method": {"name": "r²SCAN+rVV10 without spin–orbit coupling or phonons, as the bare bands' conductivity masses, averaged over each edge's carriers at 300 K", "program": "The DFT code and BoltzTraP2 26.3.1", "known_error": "In our tests against HSE06 with spin–orbit coupling, r²SCAN's mean masses were 8% off for the electrons of 12 semiconductors and 13% off for the holes of nine, which were mostly too light."}, "notes": ["A carrier's mass is the harmonic mean over directions.", "The distance to the next band is the least at one k-point, among the states within 0.1 eV of the edge.", "Spin–orbit coupling on its heavy atoms can change the masses markedly.", "Coordinates of k are in the reciprocal axes of the conventional cell.", "The remaining notes are on the crystal's structure and ground state.", "Without spin–orbit coupling, a wide gap in r²SCAN+rVV10 of an oxide of Bi is typically within about 10% of the measured edge of absorption."], "values": {"electron_mass_mₑ": 1.3, "electron_masses_by_direction_mₑ": {"in the ab plane": 0.93, "along c": 6.2}, "electron_density_of_states_mass_mₑ": 3.2, "effective_density_of_conduction_states_at_300_K_per_cm3": 1.4e+20, "conduction_bottom_at": "zone-boundary point k = (0.5, 0, 0.5)", "distance_to_the_next_conduction_band_eV": 1.18, "hole_mass_mₑ": 2.9, "hole_masses_by_direction_mₑ": {"in the ab plane": 2.4, "along c": 5.3}, "hole_density_of_states_mass_mₑ": 8.3, "effective_density_of_valence_states_at_300_K_per_cm3": 6e+20, "valence_top_at": "near k = (0.29, 0.33, 1.33)", "distance_to_the_next_valence_band_eV": 0.0}, "structure": {"cell": {"a": 3.912, "c": 28.759}, "sites": [["Ca", "3a", 0, 0, 0], ["Bi", "6c", 0, 0, 0.2301], ["O", "6c", 0, 0, 0.0994], ["O", "6c", 0, 0, 0.2997]], "relaxed_in": "r²SCAN+rVV10", "starting_structure": "a calculated one from the Alexandria database"}, "ground_state": {"method": "r²SCAN+rVV10", "program": "dft", "energy_above_hull_meV_per_atom": 99, "magnetic_order": "none"}, "notes_on_the_results": {"notes": ["The remaining notes are on the crystal's structure and ground state.", "The crystal lies 99 meV per atom above another structure of this formula, one from the Materials Project in space group C2/c."]}, "run_times": {"this_property": ["r²SCAN+rVV10 single point with band energies, 2 runs (7 atoms, 100 k-points): 5 s (bands at 1 k-point) and 8 s (bands at 60 k-points) on 4 vCPUs (AMD EPYC).", "r²SCAN+rVV10 single point with band energies, 4 runs (7 atoms, 100 k-points): from 7 s (bands at 286 k-points) to 10 s (bands at 320 k-points) on 16 vCPUs (AMD EPYC), summing to 34 s.", "BoltzTraP2, band interpolation and Boltzmann transport (7 atoms, 3 bands, 560 irreducible k-points): 10 s on 4 vCPUs (Intel Xeon).", "Together these used 11 vCPU-minutes."]}}